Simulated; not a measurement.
{"formula": "CaAu2O4", "space_group": "I4_1/a", "property": "Raman spectrum", "method": {"name": "harmonic modes at Γ, from force constants, Born charges and Raman tensors by perturbation theory in r²SCAN, with Placzek's formula for a powder's areas at 532 nm and 300 K, off resonance", "program": "The DFT code, with our own scripts for the modes, their symmetries and their areas", "known_error": "In our tests on 40 insulators, half of 110 measured Raman lines were met within 1.4%, and nine in ten within 7%; the line of largest area was the one that is measured strongest in 8 of 10 crystals (whose spectra we took from memory), and no efficiency was set against a measured one."}, "notes": ["Strongest means of largest area. Widths aren't calculated, and a narrow line may stand taller.", "Only a few kinds of bond are examined in naming a mode's motion, so it may also stretch others.", "The values leave out spin–orbit coupling.", "The remaining notes are on the crystal's structure and ground state.", "The measured crystal that matches it was made under high pressure, and may be only metastable at normal pressure.", "In our tests on compounds of Rh, Ir, Pd, Pt or Au with oxygen or a halogen, the gap in r²SCAN was typically 30 to 50% narrower than HSE06's, which may itself be too wide.", "With spin–orbit coupling a gap in r²SCAN is usually too narrow, so it needn't be nearer the real one than the gap without."], "caution": "Some of these results are doubtful; see the notes after them.", "structure": {"origin_choice": 2, "cell": {"a": 6.012, "c": 10.07}, "sites": [["Ca", "4a", 0, 0.25, 0.125], ["Au", "8d", 0, 0, 0.5], ["O", "16f", 0.1564, 0.0445, 0.3256]], "relaxed_in": "r²SCAN", "starting_structure": "a measured one from the Crystallography Open Database"}, "values": {"lines_allowed_by_symmetry": 11, "strongest_line_cm-1": 499, "strongest_line_percent_of_area": 70, "strongest_line_efficiency_1e-9_per_cm_per_sr": 1800, "total_efficiency_1e-9_per_cm_per_sr": 2600, "lines": [{"frequency_cm-1": 187, "symmetry": "Bg", "area_percent_of_strongest": 2, "kinetic_energy_and_motion": "Ca 98%"}, {"frequency_cm-1": 204, "symmetry": "Eg", "area_percent_of_strongest": 8, "kinetic_energy_and_motion": "Ca 90%"}, {"frequency_cm-1": 226, "symmetry": "Ag", "area_percent_of_strongest": 2, "kinetic_energy_and_motion": "O 100%"}, {"frequency_cm-1": 270, "symmetry": "Eg", "area_percent_of_strongest": "<1", "kinetic_energy_and_motion": "O 90%"}, {"frequency_cm-1": 294, "symmetry": "Bg", "area_percent_of_strongest": 9, "kinetic_energy_and_motion": "O 98%"}, {"frequency_cm-1": 475, "symmetry": "Eg", "area_percent_of_strongest": 3, "kinetic_energy_and_motion": "O 100%; stretches Au–O"}, {"frequency_cm-1": 477, "symmetry": "Bg", "area_percent_of_strongest": 4, "kinetic_energy_and_motion": "O 100%; stretches Au–O"}, {"frequency_cm-1": 499, "symmetry": "Ag", "area_percent_of_strongest": 100, "kinetic_energy_and_motion": "O 100%; stretches Au–O"}, {"frequency_cm-1": 587, "symmetry": "Ag", "area_percent_of_strongest": 5, "kinetic_energy_and_motion": "O 100%; stretches Au–O"}, {"frequency_cm-1": 599, "symmetry": "Eg", "area_percent_of_strongest": 1, "kinetic_energy_and_motion": "O 100%; stretches Au–O"}, {"frequency_cm-1": 625, "symmetry": "Bg", "area_percent_of_strongest": 9, "kinetic_energy_and_motion": "O 100%; stretches Au–O"}], "optical_modes_by_where_symmetry_allows_them": {"Raman": "3Ag + 4Bg + 4Eg", "infrared": "6Au + 6Eu", "neither Raman nor infrared": "6Bu"}, "mean_electronic_permittivity": 6.12}, "ground_state": {"method": "r²SCAN", "program": "dft", "energy_above_hull_meV_per_atom": 0, "magnetic_order": "none"}, "notes_on_the_results": {"notes": ["In the vibration at 499 cm⁻¹, with the largest move of an atom taken as 0.1 Å, the first-order changes of length include +0.05 to +0.06 Å for Au–O (2.01 Å long) and −0.06 Å for Ca–O (2.46 to 2.55 Å long).", "With a least direct gap of only 2.06 eV in r²SCAN, the Raman strengths are rough, and in our test a gap of 1.2 eV gave ZnO the wrong strongest line. They grow fast as a gap narrows, so any error in the gap shows in them, and a laser of 2.33 eV that is near the real gap, or above it, gives other strengths, by resonance.", "A separate calculation of its harmonic spectrum, by frozen waves, found no imaginary mode at its own wavevectors."]}, "run_times": {"this_property": ["r²SCAN DFPT Γ-point phonons, permittivity and Born charges with their ground state (14 atoms, 75 k-points, further k-points of its own for the field's response): 26 s on 16 vCPUs (AMD EPYC).", "r²SCAN DFPT Raman tensors and χ⁽²⁾ with their ground state (14 atoms, 4×4×4 k-mesh, further k-points of its own for the field's response): 54 s on 16 vCPUs (Intel Xeon).", "Together these used 21 vCPU-minutes."]}}